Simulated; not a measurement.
{"formula": "MnF2·2H2O", "space_group": "C2/m", "property": "Bader charges", "method": {"name": "r²SCAN+U+rVV10 (U = 1.7 eV on Mn), with Bader's analysis of the density", "program": "our DFT code", "known_error": "In our tests on over 100 crystals, our DFT code's and VASP's mean charges of an element differed by 0.01 e in the median, and by about 0.3 e at most, in perchlorates, where our DFT code's match a calculation with all the electrons."}, "notes": ["A Bader charge is not an oxidation state: in a salt it's usually smaller, and in an alloy it also counts how the atoms share the space.", "Our own script averages the atoms' charges, and gives any maximum of the density on a bond between two like atoms of a non-metal or metalloid to those atoms.", "The remaining notes are on the crystal's structure and ground state.", "In our tests on oxides of divalent Mn or Ni, the gap in r²SCAN with a U was mostly too narrow, by up to 1.8 eV.", "r²SCAN+U+rVV10 can choose the wrong magnetic order, or give one to a crystal that really has none."], "values": {"mean_charges_e": {"Mn": 1.64, "O": -1.29, "H": 0.65, "F": -0.83}, "mean_basin_volumes_Å3": {"Mn": 9.9, "O": 16.9, "H": 1.6, "F": 14.6}}, "structure": {"cell": {"a": 6.377, "b": 7.859, "c": 3.241, "beta": 102.2}, "sites": [["Mn", "2a", 0, 0, 0], ["O", "4g", 0, 0.271, 0], ["H", "8j", 0.1021, 0.3449, 0.1853], ["F", "4i", 0.2255, 0, 0.5841]], "relaxed_in": "r²SCAN+U+rVV10 (U = 1.7 eV on Mn)", "starting_structure": "a calculated one, made by putting other elements into a structure from the Materials Project or the Crystallography Open Database and relaxing it with the learned potential PET-OMat"}, "ground_state": {"method": "r²SCAN+U+rVV10", "program": "our DFT code", "energy_above_hull_meV_per_atom": 6, "magnetic_order": "antiferromagnetic"}, "run_times": {"this_property": ["Our DFT code, r²SCAN+U+rVV10 single point with Bader charges (18 atoms, 240 k-points, spin-polarised): 20 s on 16 vCPUs (AMD EPYC)."]}}